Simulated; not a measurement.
{"formula": "AgPbSbS3", "space_group": "P2_1/c", "property": "orbital make-up of the electronic states", "method": {"name": "r²SCAN, with Löwdin's projections of the states", "program": "our DFT code", "known_error": "In our tests on 61 crystals, our DFT code and VASP agreed within 0.05 eV on a centre and 1 point on a share nine times in ten, but another choice of orbitals often changes a share by 10 to 60% of itself, and typically moves a centre by 0.1 eV, or by 0.3 for an early metal's d and 0.7 for a metal's p."}, "notes": ["Our DFT code projects the states on free atoms' orbitals, made orthogonal by Löwdin's method, and our own script averages over energy, so counts and shares are approximate.", "A shell's centre is the mean energy of the middle 80% of its filled states, over all its element's atoms, and its marks are the means around their 10% and 90% points. Its count includes its share of the bonds, so a formally empty shell has one too.", "Energies are from the valence-band top, and states are counted down to −12 eV, or −17 for Pb 6s, Pb 6p, Sb 5s, Sb 5p and S 3p. A shell may have gaps between its marks, so its centre is a mean and needn't be a level. Weight in a distant band can pull a mark far out, and the centre too.", "The shares of the highest filled and the lowest empty state are means over any states that are degenerate with them. Those within 0.3 eV can differ, since a flatter band nearby can outweigh that state.", "The rest of the states lies in shells that aren't named, such as most elements' outer s, or in no orbital, as between the atoms. Most metals' empty p shells aren't projected on, so their neighbours' counts and shares take in part of that weight.", "These states are calculated without spin–orbit coupling, which would split Pb 6p and Sb 5p.", "The remaining notes are on the crystal's structure and ground state.", "r²SCAN puts Cu's and Ag's filled d levels too high, so such a compound's gap is typically 0.6 to 1.1 eV too narrow, and can close.", "With spin–orbit coupling a gap in r²SCAN is usually too narrow, so it needn't be nearer the real one than the gap without."], "caution": "The crystal's structure or ground state is in some doubt; see the notes after the results.", "values": {"filled_shells": {"Ag 4d": {"electrons_per_atom": 9.8, "centre_eV": -2.98, "lower_mark_eV": -4.1, "upper_mark_eV": -1.3}, "Pb 6s": {"electrons_per_atom": 1.9, "centre_eV": -7.28, "lower_mark_eV": -9.5, "upper_mark_eV": -1.8}, "Pb 6p": {"electrons_per_atom": 1.5, "centre_eV": null, "lower_mark_eV": null, "upper_mark_eV": -1.3}, "Sb 5s": {"electrons_per_atom": 1.8, "centre_eV": -8.65, "lower_mark_eV": -13.9, "upper_mark_eV": -2.1}, "Sb 5p": {"electrons_per_atom": 2.5, "centre_eV": null, "lower_mark_eV": null, "upper_mark_eV": -1.2}, "S 3p": {"electrons_per_atom": 4.7, "centre_eV": -2.67, "lower_mark_eV": -5.6, "upper_mark_eV": -0.6}}, "shares_within_0.3_eV_of_the_valence_band_top_percent": {"S 3p": 66, "Ag 4d": 19, "Sb 5p": 5, "Sb 5s": 2, "Pb 6s": 2, "Pb 6p": 2, "the rest": 4}, "shares_within_0.3_eV_of_the_conduction_band_bottom_percent": {"Pb 6p": 41, "Sb 5p": 22, "S 3p": 16, "Sb 5s": 5, "Ag 4d": 1, "the rest": 15}, "shares_of_the_highest_filled_state_percent": {"S 3p": 65, "Ag 4d": 20, "Sb 5p": 6, "Sb 5s": 3, "Pb 6s": 2, "Pb 6p": 1, "the rest": 4}, "shares_of_the_lowest_empty_state_percent": {"Pb 6p": 60, "Sb 5p": 14, "S 3p": 7, "Sb 5s": 1, "Ag 4d": 1, "the rest": 17}}, "structure": {"cell": {"a": 6.054, "b": 12.872, "c": 7.619, "beta": 91.17}, "sites": [["Ag", "4e", 0.2177, 0.2375, 0.3808], ["Pb", "4e", 0.2614, 0.5845, 0.353], ["Sb", "4e", 0.2655, 0.5899, 0.8622], ["S", "4e", 0.1304, 0.1272, 0.6427], ["S", "4e", 0.266, 0.057, 0.1496], ["S", "4e", 0.3543, 0.7203, 0.6381]], "relaxed_in": "r²SCAN", "starting_structure": "a measured one from the Crystallography Open Database"}, "ground_state": {"method": "r²SCAN", "program": "our DFT code", "energy_above_hull_meV_per_atom": 6, "magnetic_order": "none"}, "notes_on_the_results": {"notes": ["Part of Pb 6p lies far down, among the s bands, which pull its lower mark down to −12.8 eV, and can pull its centre too, which comes out at −4.14 eV, so neither is given as a value.", "Part of Sb 5p lies far down, among the s bands, which pull its lower mark down to −12.2 eV, and can pull its centre too, which comes out at −4.27 eV, so neither is given as a value.", "The remaining notes are on the crystal's structure and ground state.", "Learned potentials relaxed some other structures of this formula and put them higher, and DFT didn't calculate them, so one may still be lower.", "The ground state's band edges weren't searched for again with spin–orbit coupling, so its gap with that may be too wide."]}, "run_times": {"this_property": ["Our DFT code, r²SCAN single point with density of states (24 atoms, 48 k-points, 360-point k-mesh for the density of states): 83 s on 16 vCPUs (AMD EPYC)."]}}